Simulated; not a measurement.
{"formula": "C5H9ErN2O8", "space_group": "C222_1", "property": "band gap", "method": {"name": "HSE06, without phonons or spin–orbit coupling", "program": "our DFT code"}, "notes": ["Real 4f levels can lie within the gap, and absorb light below it.", "Coordinates of k are in the reciprocal axes of the conventional cell.", "The remaining notes are on the crystal's structure and ground state.", "Er is calculated as trivalent, with its 4f electrons held in the core, so their moment and levels are left out. Its PAW file is pslibrary's, regenerated with an added f projector that was set by agreement with VASP."], "structure": {"cell": {"a": 6.579, "b": 18.25, "c": 8.317}, "sites": [["N", "8c", 0.1413, 0.0603, 0.1664], ["H", "4a", 0.7463, 0, 0], ["H", "4b", 0, 0.1532, 0.25], ["H", "4b", 0, 0.8117, 0.25], ["H", "8c", 0.16, 0.0048, 0.1725], ["H", "8c", 0.2034, 0.2092, 0.4449], ["H", "8c", 0.2388, 0.0913, 0.0997], ["Er", "4b", 0, 0.3567, 0.25], ["C", "4a", 0.5785, 0, 0], ["C", "4b", 0, 0.0935, 0.25], ["C", "4b", 0, 0.872, 0.25], ["C", "8c", 0.2322, 0.2558, 0.5265], ["O", "8c", 0.0128, 0.4492, 0.429], ["O", "8c", 0.1664, 0.0959, 0.727], ["O", "8c", 0.1735, 0.318, 0.4821], ["O", "8c", 0.1777, 0.2566, 0.1567]], "relaxed_in": "r²SCAN+rVV10", "starting_structure": "a measured one from the Crystallography Open Database"}, "values": {"band_gap_eV": 6.34, "gap_type": "indirect", "valence_top_at": "Γ", "conduction_bottom_at": "zone-boundary point k = (0.5, 0.5, 0)", "least_direct_gap_eV": 6.41, "least_direct_gap_at": "zone-boundary point k = (0.5, 0.5, 0)"}, "ground_state": {"method": "r²SCAN+rVV10", "program": "our DFT code", "energy_above_hull_meV_per_atom": 123, "band_gap_eV": 5.06, "magnetic_order_without_4f_moments": "none"}, "notes_on_the_results": {"on_the_method": {"known_error": "In our tests on 19 crystals other than halides to which it gave over 6 eV, HSE06 missed the measured gap, mostly an edge of absorption, by 0.65 eV on average, and was usually too narrow."}}, "run_times": {"this_property": ["Our DFT code, HSE06 single point with band energies (50 atoms, 15 k-points, bands at 5 k-points): 3.3 min on 16 vCPUs (AMD EPYC)."]}}